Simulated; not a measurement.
{"material": "amorphous SiO₂/largely crystalline HfO₂ with an oxide layer of 50% Ag and 50% Ge", "family": "dipole layers between amorphous silica and largely crystalline hafnia", "design": {"dopant": "Ag", "codopant": "Ge", "share": 50}, "added_cations_1e14_per_cm2": {"Ag": 3.63, "Ge": 3.63}, "method": "Learned potentials made this structure. NEP89 quenched the two films, and PET-MAD relaxed them, and then, with every mass set to 25 u, melted the middle of the stack at 5000 K, held it at 3200 K for 4.5 ps, cooled it to 1400 K in 9 ps and then to 100 K, and relaxed it. r²SCAN at 500 eV (PAW, Γ point, dipole correction) then relaxed it for up to 12 steps, towards 0.12 eV/Å. Atoms tagged 0 stayed where the potentials put them, and those tagged 2 moved as one body. The undoped stacks' and crystalline oxides' values were calculated beforehand in the DFT code, with the same PAW files. A threshold shift is the vacuum step of a blank, which is the same stack with a layer of HfO₂, less this stack's.", "check_against_measurements": "This method missed its check: for six elements, differences between mean shifts were 0.32 V off, where 0.25 was allowed and predicting no change gives 0.44. That supports a large change's direction, and not its size. The other quantities are unchecked. No measured shift was compared for Ag. No measured shift was compared for Ge.", "limits": "There is no silicon channel, gate metal or fixed charge, and the layer was put at the interface by hand. The potentials have no explicit long-range electrostatics. PET-MAD's energies favour large dipoles more than r²SCAN's do, so it probably exaggerates differences between layers. The slab's free faces can set its gap. The melt's height is fixed by an assumed volume for each oxide, which the added thickness mostly repeats.", "note": "This is one small glass. Its step scatters from glass to glass by 0.6 to 1.2 V, depending on the layer, so only the mean of many is a prediction. A state's shares are as the DFT code divides it among the atoms, and another division would give other shares.", "zero_of_the_shifts": "The blank only adds HfO₂ to HfO₂, which should shift nothing, yet its vacuum step lies 0.26 ± 0.05 V from that of the stack with no layer, for an unknown cause. So the zero of these shifts is unsure by about that much, and those from the blank were mostly more negative than the measured ones.", "threshold_shift_of_all_cells_V": {"mean": -0.768, "standard_error": 0.079, "cells": 123, "mean_from_the_stack_with_no_layer": -0.512}, "r2SCAN": {"vacuum_step_hafnia_less_silica_eV": -0.182, "slab_gap_eV": 2.701, "highest_filled_state_shares": {"O": 0.47, "Si": 0.0, "Hf": 0.02, "Ge": 0.0, "Ag": 0.5}, "lowest_empty_state_shares": {"O": 0.43, "Si": 0.02, "Hf": 0.03, "Ge": 0.04, "Ag": 0.48}, "threshold_shift_V": -1.639, "largest_force_left_eV_per_angstrom": 0.105, "dopants": {"Ag": {"effective_coordination_number": 2.2, "oxygen_bond_angstrom": 2.188, "share_of_its_oxygens_on_Si": 0.33, "share_of_its_oxygens_on_Hf": 0.67}, "Ge": {"effective_coordination_number": 4.2, "oxygen_bond_angstrom": 1.775, "share_of_its_oxygens_on_Si": 0.14, "share_of_its_oxygens_on_Hf": 0.64}}, "Si_O_Si_bridges": 46, "oxygens_on_one_Si": 4, "O_O_bonds": 0}, "structure_from_the_learned_potentials": {"cell_angstrom": [10.5, 10.5, 29.0], "elements": "O O Si O O O O O O Si Si Si Si O O Si O Si O O O Si Si O O Si O O Si O O O O Si O Si Si O O Si O O O O O O O O Si O O O Si O O O O Si Si Si Si O Si Si O O O O O Si O O Hf O O Hf O Hf Hf O O O Hf Hf O O Hf O Hf O Hf O O O Hf O Hf O O O O O Hf O O O O O O O O O O O O O O O O Hf O O Hf Hf O O O Hf O O Hf Hf O O O Hf O O Hf Hf O Hf Hf Hf O O Ge Ag Ag O Ge Ag Ag O Ge O O O O O Ge O", "tags": "110010010100100011101110111010101001111001101001011001010110000100111010212121212121211122222212111112212222111211112111111211222211222212212122111111111111111111", "positions_angstrom": [[10.139, 2.39, 12.189], [4.342, 8.79, 9.924], [0.344, 5.976, 6.3], [9.718, 9.804, 5.489], [3.058, 2.185, 8.637], [4.152, 6.838, 7.987], [7.251, 0.693, 5.373], [8.572, 4.483, 11.826], [0.529, 8.757, 7.608], [6.73, 9.658, 11.461], [0.458, 9.596, 8.98], [3.5, 6.407, 6.56], [4.634, 5.223, 11.454], [6.832, 5.11, 6.85], [0.654, 3.058, 8.032], [5.507, 4.121, 6.719], [6.889, 10.091, 9.901], [9.307, 8.385, 11.242], [7.925, 5.431, 9.272], [6.113, 8.684, 7.993], [1.489, 2.248, 10.519], [4.309, 2.938, 9.386], [7.816, 5.557, 10.871], [4.323, 5.068, 6.103], [8.56, 8.466, 17.93], [1.502, 9.238, 11.649], [4.385, 5.022, 13.051], [5.189, 3.599, 8.227], [1.46, 2.0, 8.932], [5.562, 2.706, 5.847], [6.226, 5.488, 11.206], [8.28, 10.356, 7.576], [6.031, 0.378, 12.234], [6.818, 10.139, 8.26], [4.544, 0.043, 5.457], [1.101, 1.805, 12.006], [5.132, 3.848, 13.909], [5.722, 8.393, 11.962], [9.624, 9.094, 9.805], [5.759, 1.071, 6.01], [3.595, 9.379, 7.607], [3.851, 6.602, 11.176], [5.176, 1.88, 10.256], [9.48, 6.137, 7.23], [2.165, 2.362, 13.071], [8.721, 3.647, 7.581], [3.735, 7.748, 5.598], [1.653, 9.246, 10.028], [0.486, 8.895, 5.973], [7.649, 2.175, 11.242], [8.216, 9.329, 12.025], [1.92, 6.02, 6.778], [4.563, 8.34, 8.411], [8.271, 2.504, 13.822], [1.916, 9.595, 5.529], [3.97, 4.124, 10.467], [0.292, 7.362, 5.404], [4.185, 8.144, 11.372], [6.094, 1.86, 11.584], [8.717, 0.44, 6.105], [3.476, 9.358, 5.979], [0.119, 4.393, 5.822], [10.071, 3.192, 6.816], [8.637, 2.925, 12.308], [9.642, 1.796, 6.103], [0.574, 0.648, 8.604], [2.97, 8.815, 12.214], [1.086, 0.198, 12.173], [5.598, 2.886, 12.688], [8.234, 5.179, 7.718], [0.234, 8.275, 12.03], [5.866, 0.78, 7.606], [6.537, 6.056, 22.1], [10.036, 8.517, 19.941], [4.788, 7.169, 21.809], [6.604, 7.213, 18.003], [6.536, 4.683, 23.572], [4.714, 4.496, 19.392], [1.29, 3.392, 23.2], [8.263, 5.949, 18.06], [3.039, 4.683, 23.571], [9.723, 3.267, 19.545], [8.289, 8.642, 23.196], [7.765, 3.346, 15.658], [1.291, 9.898, 21.613], [2.853, 8.418, 16.216], [8.014, 4.474, 19.456], [1.628, 3.678, 15.517], [3.037, 6.056, 22.098], [3.038, 9.933, 23.572], [10.038, 0.809, 22.096], [10.038, 4.686, 23.573], [3.038, 2.242, 23.627], [6.538, 7.492, 23.625], [1.356, 9.454, 19.556], [1.29, 4.647, 21.616], [3.1, 1.73, 18.387], [4.928, 8.439, 17.864], [3.18, 8.48, 19.661], [6.395, 3.258, 19.805], [4.847, 5.924, 17.864], [8.286, 4.647, 21.617], [8.289, 3.392, 23.2], [10.295, 0.559, 19.809], [10.038, 2.244, 23.624], [3.037, 7.492, 23.623], [4.788, 1.921, 21.81], [10.038, 7.495, 23.624], [1.242, 7.837, 18.164], [2.639, 0.919, 15.68], [8.407, 0.927, 18.283], [8.287, 9.897, 21.612], [6.799, 1.616, 16.159], [1.689, 10.488, 17.824], [4.635, 3.04, 17.916], [6.901, 7.794, 16.028], [8.288, 7.172, 21.808], [4.153, 3.034, 14.88], [9.349, 4.663, 15.465], [6.408, 1.88, 18.201], [3.031, 0.512, 19.993], [6.538, 0.535, 19.94], [9.95, 7.042, 18.492], [6.538, 0.806, 22.1], [0.63, 5.147, 17.678], [3.035, 3.249, 19.803], [10.038, 9.935, 23.566], [1.289, 8.642, 23.196], [4.788, 9.894, 21.615], [1.29, 1.924, 21.809], [8.356, 9.751, 19.5], [1.255, 4.292, 19.527], [4.789, 4.645, 21.614], [6.539, 2.242, 23.626], [6.539, 9.933, 23.571], [4.789, 8.64, 23.198], [2.853, 5.748, 19.624], [8.288, 1.923, 21.808], [3.038, 0.807, 22.1], [3.278, 7.322, 17.972], [1.288, 7.172, 21.808], [4.917, 9.669, 19.503], [10.037, 6.058, 22.1], [4.789, 3.391, 23.198], [7.535, 3.565, 17.66], [1.207, 2.529, 18.319], [9.97, 1.849, 18.49], [6.185, 7.672, 14.074], [9.46, 0.732, 14.662], [0.358, 9.664, 15.274], [0.154, 4.016, 16.38], [9.014, 8.485, 15.538], [6.671, 10.002, 15.927], [6.446, 5.833, 19.919], [1.841, 9.824, 16.155], [6.676, 8.532, 19.61], [10.099, 5.746, 20.018], [8.54, 6.974, 11.186], [6.348, 4.424, 14.772], [4.78, 0.539, 18.034], [2.552, 2.41, 14.774], [9.812, 2.442, 16.721]]}, "structure_after_r2SCAN": {"cell_angstrom": [10.5, 10.5, 29.0], "elements": "O O Si O O O O O O Si Si Si Si O O Si O Si O O O Si Si O O Si O O Si O O O O Si O Si Si O O Si O O O O O O O O Si O O O Si O O O O Si Si Si Si O Si Si O O O O O Si O O Hf O O Hf O Hf Hf O O O Hf Hf O O Hf O Hf O Hf O O O Hf O Hf O O O O O Hf O O O O O O O O O O O O O O O O Hf O O Hf Hf O O O Hf O O Hf Hf O O O Hf O O Hf Hf O Hf Hf Hf O O Ge Ag Ag O Ge Ag Ag O Ge O O O O O Ge O", "tags": "110010010100100011101110111010101001111001101001011001010110000100111010212121212121211122222212111112212222111211112111111211222211222212212122111111111111111111", "positions_angstrom": [[9.811, 2.167, 12.105], [4.351, 8.921, 9.886], [0.344, 5.976, 6.3], [9.718, 9.804, 5.489], [3.009, 2.186, 8.69], [4.152, 6.838, 7.987], [7.251, 0.693, 5.373], [8.676, 4.596, 11.744], [0.529, 8.757, 7.608], [6.722, 9.76, 11.453], [0.458, 9.596, 8.98], [3.5, 6.407, 6.56], [4.592, 5.326, 11.32], [6.832, 5.11, 6.85], [0.654, 3.058, 8.032], [5.507, 4.121, 6.719], [6.884, 10.172, 9.891], [9.284, 8.47, 11.252], [7.922, 5.487, 9.254], [6.113, 8.684, 7.993], [1.312, 2.354, 10.538], [4.262, 2.972, 9.385], [7.81, 5.635, 10.854], [4.323, 5.068, 6.103], [8.107, 9.173, 17.967], [1.503, 9.326, 11.668], [4.171, 5.116, 12.853], [5.189, 3.599, 8.227], [1.413, 2.015, 8.975], [5.562, 2.706, 5.847], [6.219, 5.479, 11.188], [8.28, 10.356, 7.576], [5.998, 0.434, 12.266], [6.818, 10.139, 8.26], [4.544, 0.043, 5.457], [0.884, 1.891, 12.018], [4.803, 4.051, 13.902], [5.72, 8.476, 11.92], [9.614, 9.119, 9.788], [5.759, 1.071, 6.01], [3.595, 9.379, 7.607], [3.894, 6.727, 10.978], [5.014, 1.936, 10.371], [9.48, 6.137, 7.23], [1.711, 2.726, 13.105], [8.721, 3.647, 7.581], [3.735, 7.748, 5.598], [1.644, 9.278, 10.042], [0.486, 8.895, 5.973], [7.339, 2.483, 11.406], [8.208, 9.444, 12.011], [1.92, 6.02, 6.778], [4.563, 8.34, 8.411], [8.193, 2.973, 13.921], [1.916, 9.595, 5.529], [3.909, 4.242, 10.339], [0.292, 7.362, 5.404], [4.187, 8.247, 11.321], [5.859, 1.963, 11.752], [8.717, 0.44, 6.105], [3.476, 9.358, 5.979], [0.119, 4.393, 5.822], [10.071, 3.192, 6.816], [8.511, 3.091, 12.353], [9.642, 1.796, 6.103], [0.574, 0.648, 8.604], [2.973, 8.856, 12.201], [1.194, 0.312, 12.194], [5.202, 2.794, 12.937], [8.234, 5.179, 7.718], [0.208, 8.395, 12.048], [5.866, 0.78, 7.606], [6.095, 6.763, 22.13], [9.581, 9.207, 19.984], [4.346, 7.876, 21.84], [6.153, 7.872, 18.102], [6.094, 5.39, 23.603], [4.277, 5.162, 19.434], [0.848, 4.099, 23.231], [7.844, 6.633, 18.106], [2.597, 5.39, 23.601], [9.286, 3.961, 19.565], [7.846, 9.349, 23.226], [7.468, 3.899, 15.703], [0.849, 10.604, 21.644], [2.449, 9.033, 16.278], [7.587, 5.156, 19.477], [1.176, 4.26, 15.446], [2.595, 6.763, 22.128], [2.595, 10.64, 23.602], [9.596, 1.516, 22.126], [9.596, 5.392, 23.603], [2.596, 2.949, 23.657], [6.096, 8.199, 23.655], [0.916, 10.12, 19.615], [0.847, 5.354, 21.647], [2.663, 2.404, 18.437], [4.499, 9.098, 17.93], [2.74, 9.166, 19.705], [5.974, 3.946, 19.822], [4.404, 6.579, 17.92], [7.844, 5.354, 21.648], [7.846, 4.099, 23.23], [9.864, 1.251, 19.851], [9.596, 2.951, 23.655], [2.595, 8.199, 23.653], [4.346, 2.628, 21.84], [9.596, 8.202, 23.654], [0.807, 8.511, 18.216], [2.167, 1.473, 15.713], [7.976, 1.635, 18.337], [7.844, 10.604, 21.642], [6.425, 2.21, 16.192], [1.227, 11.143, 17.872], [4.195, 3.713, 17.958], [6.448, 8.366, 16.1], [7.845, 7.879, 21.839], [3.696, 3.552, 14.94], [8.954, 5.341, 15.488], [5.961, 2.556, 18.221], [2.588, 1.196, 20.025], [6.091, 1.233, 19.96], [9.507, 7.754, 18.538], [6.096, 1.513, 22.13], [0.262, 5.802, 17.684], [2.6, 3.934, 19.843], [9.595, 10.642, 23.596], [0.847, 9.349, 23.227], [4.346, 10.601, 21.646], [0.847, 2.631, 21.84], [7.908, 10.448, 19.534], [0.823, 4.977, 19.569], [4.347, 5.352, 21.645], [6.097, 2.949, 23.656], [6.096, 10.64, 23.602], [4.346, 9.347, 23.229], [2.413, 6.437, 19.676], [7.846, 2.63, 21.839], [2.596, 1.514, 22.131], [2.844, 7.975, 18.038], [0.846, 7.879, 21.838], [4.475, 10.351, 19.54], [9.595, 6.764, 22.131], [4.347, 4.098, 23.228], [7.091, 4.249, 17.65], [0.777, 3.199, 18.369], [9.549, 2.529, 18.534], [6.032, 8.124, 14.108], [9.094, 1.19, 14.868], [-0.068, 10.117, 15.374], [-0.231, 4.687, 16.389], [8.581, 8.938, 15.579], [6.307, 10.593, 15.993], [6.015, 6.524, 19.94], [1.401, 10.403, 16.245], [6.241, 9.225, 19.679], [9.679, 6.439, 20.038], [8.477, 7.08, 11.167], [6.027, 4.753, 14.643], [4.336, 1.212, 18.058], [2.092, 2.94, 14.793], [9.405, 3.12, 16.758]]}, "run_times": ["melt and quench of 2 cells with the learned potential PET-MAD, 64 runs (162 atoms): 2,078 to 6,622 s each on 4 vCPUs (AMD EPYC, Intel Xeon).", "r²SCAN relaxation, 127 runs (162 atoms): 109 to 910 s each on 16 vCPUs (AMD EPYC, Intel Xeon).", "HSE06 single point, 3 runs (162 atoms): 580 to 706 s each on 16 vCPUs (AMD EPYC)."]}